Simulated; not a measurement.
{"formula": "Hf4ZnAlC2", "space_group": "P-6m2", "property": "orbital make-up of the electronic states", "method": {"name": "r²SCAN, with Löwdin's projections of the states", "program": "our DFT code", "known_error": "In our tests on 61 crystals, our DFT code and VASP agreed within 0.05 eV on a centre and 1 point on a share nine times in ten, but another choice of orbitals often changes a share by 10 to 60% of itself, and typically moves a centre by 0.1 eV, or by 0.3 for an early metal's d and 0.7 for a metal's p."}, "notes": ["Our DFT code projects the states on free atoms' orbitals, made orthogonal by Löwdin's method, and our own script averages over energy, so counts and shares are approximate.", "A shell's centre is the mean energy of the middle 80% of its filled states, over all its element's atoms, and its marks are the means around their 10% and 90% points. Its count includes its share of the bonds, so a formally empty shell has one too.", "In our tests against measurement (in arXiv:1505.05245 and arXiv:2007.11150), r²SCAN put the d states of Zn and Cd 1.6 to 3.2 eV too high.", "Energies are from the Fermi level, and states are counted down to −17 eV. A shell may have gaps between its marks, so its centre is a mean and needn't be a level. Weight in a distant band can pull a mark far out, and the centre too.", "Densities of states are of both spins, and are converged to about 5%, except beside narrow peaks and in dips. Those at the Fermi level are averaged over about 0.1 eV, so beside a steep edge they take in its tail.", "The rest of the states lies in shells that aren't named, such as most elements' outer s, or in no orbital, as between the atoms. Most metals' empty p shells aren't projected on, so their neighbours' counts and shares take in part of that weight.", "These states are calculated without spin–orbit coupling, which would split Hf 5d."], "structure": {"cell": {"a": 3.26, "c": 14.278}, "sites": [["Hf", "2g", 0, 0, 0.3365], ["Hf", "2h", "1/3", "2/3", 0.1604], ["Zn", "1a", 0, 0, 0], ["Al", "1d", "1/3", "2/3", 0.5], ["C", "2i", "2/3", "1/3", 0.2483]], "relaxed_in": "r²SCAN", "starting_structure": "a calculated one from the Open Quantum Materials Database"}, "values": {"filled_shells": {"Hf 5d": {"electrons_per_atom": 3.0, "centre_eV": -2.55, "lower_mark_eV": null, "upper_mark_eV": -0.4}, "Zn 3d": {"electrons_per_atom": 9.9, "centre_eV": -6.81, "lower_mark_eV": -7.0, "upper_mark_eV": -6.7}, "Al 3p": {"electrons_per_atom": 2.3, "centre_eV": -2.23, "lower_mark_eV": -5.9, "upper_mark_eV": -0.7}, "C 2p": {"electrons_per_atom": 3.3, "centre_eV": -3.42, "lower_mark_eV": -5.1, "upper_mark_eV": -2.1}}, "states_at_the_fermi_level_per_eV_per_atom": 0.41, "mean_states_per_eV_per_atom_in_ranges_from_the_fermi_level": {"−1.5 to 0 eV": 0.62, "−0.3 to 0 eV": 0.54, "0 to 0.3 eV": 0.4, "0 to 1.5 eV": 0.32}, "shares_at_the_fermi_level_percent": {"Hf 5d": 74, "Al 3p": 6, "C 2p": 5, "the rest": 14}, "states_at_the_fermi_level_per_eV_per_atom_of_its_element": {"Hf 5d": 0.61, "Zn 3d": 0.015, "Al 3p": 0.18, "C 2p": 0.085}}, "ground_state": {"method": "r²SCAN", "program": "our DFT code", "energy_above_hull_meV_per_atom": 68, "magnetic_order": "none"}, "notes_on_the_results": {"notes": ["Part of Hf 5d lies far down, among the s bands, which pull its lower mark down to −7.6 eV, so that isn't given as a value.", "Within 1.5 eV of the Fermi level the density of states, per eV and atom and averaged over about 0.1 eV, is highest (0.98) at −0.85 eV. It stays above half of that from −1.63 to −0.63 eV, which reaches beyond those 1.5 eV. Within 1.5 eV of the Fermi level it is lowest (0.25) at +1.00 eV."]}, "run_times": {"this_property": ["Our DFT code, r²SCAN single point with density of states (8 atoms, 507 k-points, 2,645-point k-mesh for the density of states): 73 s on 4 vCPUs (AMD EPYC)."]}}